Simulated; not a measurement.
{"formula": "RbNaV2O6", "space_group": "C2/c", "property": "electric field gradients and quadrupole couplings", "method": {"name": "r²SCAN", "program": "dft", "known_error": "In our tests on 74 crystals, 83 quadrupole couplings of various elements lay typically 10% from the measured ones, and within 25% four times in five, though small ones can be far off."}, "notes": ["The gradients are for atoms at rest. Vzz is the tensor's principal value of largest size. A coupling is the size of eQVzz/h, for the isotope's tabulated quadrupole moment Q (Stone, IAEA, INDC(NDS)-0833, 2021). A site's number counts its element's sites in the structure's order.", "The remaining notes are on the crystal's structure and ground state.", "In a chromate or an alkali metal's vanadate, the gap in r²SCAN can be too wide, as four were by 15 to 23% in our tests."], "caution": "Some of these results are doubtful; see the notes after them.", "values": {"sites": {"Rb": {"Vzz_1e21_V_per_m2": -3.49, "asymmetry": 0.41, "isotope": "87Rb", "quadrupole_coupling_size_MHz": 11.3, "highest_NQR_line_MHz": 5.79}, "Na": {"Vzz_1e21_V_per_m2": 0.53, "asymmetry": 0.93, "Vzz_axis": "at 71° to its shortest bond (to O)", "isotope": "23Na", "quadrupole_coupling_size_MHz": 1.33, "highest_NQR_line_MHz": 0.756}, "V": {"Vzz_1e21_V_per_m2": -4.51, "asymmetry": 0.47, "isotope": "51V", "quadrupole_coupling_size_MHz": 5.67, "highest_NQR_line_MHz": 1.19}, "O1": {"Vzz_1e21_V_per_m2": -3.27, "asymmetry": 0.24, "isotope": "17O", "quadrupole_coupling_size_MHz": 2.02, "highest_NQR_line_MHz": 0.6}, "O2": {"Vzz_1e21_V_per_m2": 3.66, "asymmetry": 0.24, "isotope": "17O", "quadrupole_coupling_size_MHz": 2.26, "highest_NQR_line_MHz": 0.671}, "O3": {"Vzz_1e21_V_per_m2": -2.76, "asymmetry": 0.3, "isotope": "17O", "quadrupole_coupling_size_MHz": 1.71, "highest_NQR_line_MHz": 0.504}}}, "structure": {"cell": {"a": 10.62, "b": 10.361, "c": 5.821, "beta": 103.24}, "sites": [["Rb", "4e", 0, 0.1979, 0.25], ["Na", "4e", 0, 0.5968, 0.25], ["V", "8f", 0.2158, 0.0825, 0.793], ["O", "8f", 0.1251, 0.421, 0.1419], ["O", "8f", 0.1557, 0.0118, 0.0302], ["O", "8f", 0.1605, 0.2297, 0.7376]], "relaxed_in": "r²SCAN", "starting_structure": "a guess, made by putting other elements into another crystal's structure, and relaxing or resizing it with learned potentials"}, "ground_state": {"method": "r²SCAN", "program": "dft", "energy_above_hull_meV_per_atom": 0, "magnetic_order": "none"}, "notes_on_the_results": {"notes": ["Where the asymmetry is near 1, Vzz's sign and axis say little."]}, "run_times": {"this_property": ["r²SCAN single point with electric field gradients (20 atoms, 144 k-points): 7 s on 16 vCPUs (AMD EPYC)."]}}